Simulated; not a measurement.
{"property": "binding of a point defect to a dislocation", "host": "AlAs", "host_structure": "zinc-blende", "dislocation": "90° Shockley partial", "burgers_vector": "1/6⟨112⟩, 2.32 Å long", "line": "⟨110⟩", "glide_plane": "{111}", "core": "As core", "form": "glide set, with the double-period reconstruction", "defect": "Be in place of Al", "series": ["Substitutes for Al, and its vacancy, at the 90° Shockley partial (As core; double period) in AlAs, by defect", "Be in place of Al at the dislocations of AlAs, by dislocation"], "definition": "The defect's energy in the perfect crystal less that at its best place found at the core, each over the same cell without it, so that a positive value means attraction. The defect is defined by the atoms added and removed, and may take any shape. The main value has the Fermi level at the middle of each method's own gap, and on each side the charge that HSE06 makes stable there, among those found. The cores' own bands keep their filling.", "cell": "A periodic cell of 576 atoms, 16.1 Å long along the line, has two straight dislocations of opposite sign, joined by a ribbon of intrinsic stacking fault. Each lies 20 Å from the nearest other, and the cell was strained to cancel its mean stress, except along the line. The two cores are chemically unlike, and can carry opposite charges, which shifts each one's electrostatic potential. One dislocation takes the defect.", "method": "Plane-wave PAW DFT in our DFT code, at 0 K, with no vibrations or spin–orbit coupling. Every run has a cutoff of 330 eV (the middle of its fade, and below the program's default for many elements), with our DFT code's larger frozen core for As, and Gaussian smearing of 0.01 eV. r²SCAN relaxed the structures, at its own lattice. The values in HSE06 and a dielectric-dependent r²SCAN hybrid (12.1% exact exchange, which is 1/ε∞ in r²SCAN) are single points on those. Each supercell's energy follows our DFT code's search for lower electronic states, magnetic ones included. The reference is a perfect supercell of 576 atoms with the same length along the line. Forces are under 0.02 eV/Å, at the k-point (¼, ¼, ¼). Charged cells have Kumagai and Oba's correction, with r²SCAN's static permittivity (a mean of 10.3), and the two cells are aligned by the potential at the atoms farthest from the cores. A charge counts only where our own test finds its carriers bound to the defect, and not spread through the cell or along a core. A carrier that only a hybrid's own relaxation would trap is missed.", "search": "At the core the learned potential PET-MAD made 65 relaxations, from unlike sites and from random leaps. At each charge of the main search another learned potential relaxed 45 starts. DFT relaxed 22 structures: the lowest of those and some sites picked for their strain or bonding, and at other charges its own lowest and some with a bond opened. The perfect crystal was searched likewise, with 4 in DFT.", "known_errors": "This kind of calculation missed its small check against measurements. In Si, r²SCAN binds neutral O 44% and neutral B 90% more strongly than measured, and neutral Au 53% more weakly, though measurements average over sites. A weaker check of sites, mostly against images of nitride alloys, passed with 9 of 10: in eight cases in GaN, AlN and diamond (four from one experiment) r²SCAN puts the solute on the observed side of the core, as its size alone would, and in GaN it picks the dislocation that gathers more Al, but not the one that gathers more Mg. Binding energies in other hosts, and the charge levels, are unchecked. In 15 repeats, a cell with 1.8 times the atoms changed r²SCAN's binding by 0.025 eV (3%) on average, and by up to 0.08 eV (20%) for a charged dopant in GaAs. In 5, a longer line changed it by 0.016 eV (1%) on average. In 29 random cases, two searches from different seeds, one twice as wide and neither with exchanges of atoms, gave main values within 0.05 eV in 25. For a vacancy and an interstitial in SiC they differed by 0.6 and 0.7 eV (19 and 66%). In 6 cases the energy at some charge differed by over 0.1 eV, so the other charges and the levels are less sure. On 67 bindings in 14 semiconductors, r²SCAN in VASP differed by 0.024 eV (2%) on average, and at most by 0.18 eV (43%), for Cu in InP. That leaves out five in which VASP ended in another spin state, and those in which it gave no value. In 58 tests of r²SCAN, PBEsol and RPBE on small cells, these settings gave forces within 0.5% of those at 600 eV with the default cores.", "doubts": ["A charged defect's binding here includes the electrostatic potential of a charged line, which depends on the distance to the other core, and in a real crystal on its screening."], "charge": {"at_the_core": -1, "in_the_perfect_crystal": -1}, "binding_energy_eV": {"r²SCAN": 0.55, "HSE06": 0.54, "dielectric-dependent r²SCAN hybrid": 0.57}, "agreement": "All find attraction. They span 0.03 eV, or 5% of their mean size.", "by_charge": {"+1": {"r²SCAN at the core": "changes the other dislocation's bonds, probably by passing carriers to it", "r²SCAN in the perfect crystal": "leaves holes in a band"}, "0": {"r²SCAN at the core": "leaves holes in a band", "r²SCAN in the perfect crystal": "leaves holes in a band"}, "−1": {"r²SCAN at the core": "4 As at 2.26–2.39 Å, 0.0 μB", "r²SCAN in the perfect crystal": "4 As at 2.31 Å, 0.0 μB", "binding_eV": {"r²SCAN": 0.55, "HSE06": 0.54}}, "−2": {"r²SCAN at the core": "4 As at 2.26–2.37 Å, 1.0 μB, but not stable while the clean core is neutral, so the core itself may hold these carriers", "r²SCAN in the perfect crystal": "not calculated"}, "−3": {"r²SCAN at the core": "4 As at 2.25–2.38 Å, 0.0 μB, but not stable while the clean core is neutral, so the core itself may hold these carriers", "r²SCAN in the perfect crystal": "not calculated"}}, "charge_levels": {"about": "Transitions between the charges that count, in eV above the perfect crystal's valence edge, so with no shallow, hydrogen-like ones. HSE06 has only the charges that r²SCAN makes stable in or near its gap, at the core or in the crystal. The core's are given only within the window in which the clean core stays neutral, as judged by the clean array's bands and by opening a bond to trap two carriers. Here it's narrowed by a deeper trap, which separate runs found by relaxing a guest's charged form without the guest.", "r²SCAN": {"crystal's_gap": 1.81, "in_the_perfect_crystal": "none found", "window": [0.78, 0.96], "at_the_core": "none found", "binding_eV_with_the_Fermi_level_at_the_window's_ends": [0.55, 0.55]}, "HSE06": {"crystal's_gap": 2.09, "in_the_perfect_crystal": "none found", "window": [0.77, 1.23], "at_the_core": "none found", "binding_eV_with_the_Fermi_level_at_the_window's_ends": [0.54, 0.54]}}, "by_place": {"about": "r²SCAN's binding at each unlike place that it relaxed, with the charge −1 there and in the perfect crystal.", "columns": ["x from the core's middle (Å)", "y", "the clean site's volume (% over the crystal's)", "nearest atoms", "binding (eV)"], "rows": [[1.0, 0.6, 2.5, "4 As at 2.26–2.39 Å", 0.55], [-0.5, 0.6, 2.6, "4 As at 2.27–2.42 Å", 0.55], [0.1, -2.9, -0.6, "4 As at 2.21–2.38 Å", 0.49], [-3.1, -2.9, -3.6, "4 As at 2.24–2.29 Å", 0.46], [4.1, 0.6, 5.1, "4 As at 2.23–2.49 Å", 0.38], [-2.1, -6.2, -3.6, "4 As at 2.26–2.28 Å", 0.28], [-11.3, -9.3, 0.0, "4 As at 2.30–2.31 Å", -0.01, "between the dislocations"]]}, "structures_in_r²SCAN": {"about": "Of the main states. Atoms are given in Å from the guest, with z along the line, and at the core y normal to {111}. The crystal's nearest neighbours are 2.46 Å apart. A Löwdin charge depends on its basis, and suits only a comparison of the two places.", "clean_core": {"period_ang": 8.03, "in_8.03_ang_of_line": {"rings_of_3_4_5_or_7_atoms": {"5": 4, "7": 8}, "atoms_without_their_four_usual_neighbours": {"As bonded to 3 Al and 1 As": 4}}, "shortest_and_longest_bonds_ang": {"Al–As": [2.39, 2.56], "As–As": [2.51, 2.51]}, "least_and_greatest_bond_angle_deg": [94, 133]}, "at_the_core": {"ang_from_the_core's_middle": 1.2, "side": "away from the extra half-plane (stretched)", "clean_site's_Voronoi_volume_percent_over_the_crystal's": 2.5, "clean_site's_neighbours": {"As": 4}, "electron's_potential_energy_at_the_clean_site_over_the_far_atoms'_eV": -0.63, "nearest_atoms": "4 As at 2.26–2.39 Å", "ang_off_its_site": 0.05, "host_atoms_that_moved_over_0.3_bonds": 0, "Lowdin_charge_e": 1.37, "moment_added_to_the_cell_muB": 0.0, "charge_correction_eV": 0.07, "atoms": ["Be 0.00 0.00 0.00", "As -1.31 -1.00 -1.56", "As 2.07 -0.87 -0.53", "As -0.63 2.25 -0.28", "As -0.12 -0.97 2.18", "Al 3.32 -0.03 1.39", "Al 1.63 3.23 -0.40", "As -3.67 -1.03 -0.66", "Al -0.67 -3.39 1.79", "Al 3.11 -0.02 -2.53", "Al -1.91 3.17 1.63", "As 2.14 -1.03 3.30", "As 2.88 2.41 1.58", "Al -0.88 -3.41 -2.16", "Al 2.50 -3.31 -0.42", "Al -1.47 -0.03 -3.91", "Al -1.47 -0.04 3.99", "As 0.31 -4.29 -0.26", "Al -1.92 3.17 -2.25"]}, "in_the_perfect_crystal": {"nearest_atoms": "4 As at 2.31 Å", "ang_off_its_site": 0.0, "host_atoms_that_moved_over_0.3_bonds": 0, "Lowdin_charge_e": 1.38, "moment_added_to_the_cell_muB": 0.0, "charge_correction_eV": 0.07, "atoms": ["Be 0.00 0.00 0.00", "As 0.00 2.31 0.00", "As -2.17 -0.77 0.00", "As 1.09 -0.77 -1.88", "As 1.09 -0.77 1.89", "Al -1.13 3.24 -1.96", "Al -3.43 -0.01 -1.96", "Al 1.15 -3.21 -1.99", "Al -2.30 -3.21 0.00", "Al -1.13 3.24 1.96", "Al -3.43 -0.01 1.96", "Al 1.15 -3.21 2.00", "Al 2.26 3.24 0.00", "Al 3.41 -0.01 -1.99", "Al 3.41 -0.01 2.00", "Al 0.02 -0.01 -3.96", "Al 0.02 -0.02 3.96"]}}, "run_times": ["r²SCAN relaxation of the host alone in the dipole's cell, with a search for lower electronic states, in our DFT code (576 atoms): 30 s on one H100.", "a search of a defect's sites and shapes, with the learned potential PET-MAD, 2 runs (576 atoms): 175 to 194 s each on 16 vCPUs (AMD EPYC).", "r²SCAN relaxation of the defect in the dipole's cell, with a search for lower electronic states, in our DFT code, 22 runs (576 atoms): 29 to 249 s each on one H100.", "relaxations with a learned potential, and not DFT, 8 runs (576 atoms): 3 to 7 s each on one shared H100.", "r²SCAN relaxation of the host after the guest has left, in the dipole's cell, with a search for lower electronic states, in our DFT code (576 atoms): 50 s on one H100.", "HSE06 single point of the defect in the dipole's cell, with a search for lower electronic states, in our DFT code, 4 runs (576 atoms): 52 to 60 s each on one H100.", "HSE06 single point of the host alone in the dipole's cell, with a search for lower electronic states, in our DFT code (576 atoms): 49 s on one H100.", "r²SCAN relaxation of carriers that the clean core traps, in the dipole's cell, with a search for lower electronic states, in our DFT code, 2 runs (576 atoms): 32 to 213 s each on one H100.", "HSE06 single point of carriers that the clean core traps, in the dipole's cell, with a search for lower electronic states, in our DFT code (576 atoms): 50 s on one H100.", "dielectric-dependent r²SCAN hybrid single point of the defect in the dipole's cell, with a search for lower electronic states, in our DFT code (576 atoms): 74 s on one H100.", "dielectric-dependent r²SCAN hybrid single point of the host alone in the dipole's cell, with a search for lower electronic states, in our DFT code (576 atoms): 77 s on one H100.", "r²SCAN relaxation of the host alone in the perfect supercell, with a search for lower electronic states, in our DFT code (576 atoms): 24 s on one H100.", "r²SCAN relaxation of the defect in the perfect supercell, with a search for lower electronic states, in our DFT code, 4 runs (576 atoms): 31 to 56 s each on one H100.", "HSE06 single point of the defect in the perfect supercell, with a search for lower electronic states, in our DFT code (576 atoms): 53 s on one H100.", "HSE06 single point of the host alone in the perfect supercell, with a search for lower electronic states, in our DFT code (576 atoms): 50 s on one H100.", "dielectric-dependent r²SCAN hybrid single point of the defect in the perfect supercell, with a search for lower electronic states, in our DFT code (576 atoms): 71 s on one H100.", "dielectric-dependent r²SCAN hybrid single point of the host alone in the perfect supercell, with a search for lower electronic states, in our DFT code (576 atoms): 72 s on one H100."]}